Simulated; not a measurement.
{"formula": "Sr2NiScPO3", "space_group": "P4/nmm", "property": "orbital make-up of the electronic states", "method": {"name": "r²SCAN, with Löwdin's projections of the states", "program": "our DFT code", "known_error": "In our tests on 61 crystals, our DFT code and VASP agreed within 0.05 eV on a centre and 1 point on a share nine times in ten, but another choice of orbitals often changes a share by 10 to 60% of itself, and typically moves a centre by 0.1 eV, or by 0.3 for an early metal's d and 0.7 for a metal's p."}, "notes": ["Our DFT code projects the states on free atoms' orbitals, made orthogonal by Löwdin's method, and our own script averages over energy, so counts and shares are approximate.", "A shell's centre is the mean energy of the middle 80% of its filled states, over all its element's atoms, and its marks are the means around their 10% and 90% points. Its count includes its share of the bonds, so a formally empty shell has one too.", "What a shell has below the lowest energy that is counted, as in the 2s bands of N, O and F, is left out, so its count can be short.", "Energies are from the Fermi level, and states are counted down to −12 eV. A shell may have gaps between its marks, so its centre is a mean and needn't be a level. Weight in a distant band can pull a mark far out, and the centre too.", "Densities of states are of both spins, and are converged to about 5%, except beside narrow peaks and in dips. Those at the Fermi level are averaged over about 0.1 eV, so beside a steep edge they take in its tail.", "The rest of the states lies in shells that aren't named, such as most elements' outer s, or in no orbital, as between the atoms. Most metals' empty p shells aren't projected on, so their neighbours' counts and shares take in part of that weight.", "The empty d shell of Sr is projected on for the shares, and not for the counts.", "The d shells of Sr and Sc are wide enough to take in part of the neighbours' states, so their weight in the filled states and at the Fermi level can be too high."], "values": {"filled_shells": {"Ni 3d": {"electrons_per_atom": 8.9, "centre_eV": -2.49, "lower_mark_eV": -4.4, "upper_mark_eV": -1.0}, "Sc 3d": {"electrons_per_atom": 1.3, "centre_eV": -4.51, "lower_mark_eV": -5.3, "upper_mark_eV": -3.5}, "P 3p": {"electrons_per_atom": 4.1, "centre_eV": -3.97, "lower_mark_eV": -5.8, "upper_mark_eV": -0.9}, "O 2p": {"electrons_per_atom": 5.2, "centre_eV": -3.98, "lower_mark_eV": -5.1, "upper_mark_eV": -3.0}}, "states_at_the_fermi_level_per_eV_per_atom": 0.18, "mean_states_per_eV_per_atom_in_ranges_from_the_fermi_level": {"−1.5 to 0 eV": 0.21, "−0.3 to 0 eV": 0.17, "0 to 0.3 eV": 0.2, "0 to 1.5 eV": 0.16}, "shares_at_the_fermi_level_percent": {"Ni 3d": 44, "P 3p": 35, "Sr 4d": 11, "O 2p": 2, "Sc 3d": 1, "the rest": 7}, "states_at_the_fermi_level_per_eV_per_atom_of_its_element": {"Sr 4d": 0.076, "Ni 3d": 0.62, "Sc 3d": 0.013, "P 3p": 0.49, "O 2p": 0.008}}, "structure": {"origin_choice": 2, "cell": {"a": 4.032, "c": 15.245}, "sites": [["Sr", "2c", 0.25, 0.25, 0.1766], ["Sr", "2c", 0.25, 0.25, 0.4111], ["Ni", "2a", 0.75, 0.25, 0], ["Sc", "2c", 0.25, 0.25, 0.699], ["P", "2c", 0.25, 0.25, 0.9333], ["O", "2c", 0.25, 0.25, 0.5691], ["O", "4f", 0.75, 0.25, 0.2789]], "relaxed_in": "r²SCAN", "starting_structure": "a calculated one from the Open Quantum Materials Database"}, "ground_state": {"method": "r²SCAN", "program": "our DFT code", "energy_above_hull_meV_per_atom": 0, "magnetic_order": "none"}, "notes_on_the_results": {"notes": ["Within 1.5 eV of the Fermi level the density of states, per eV and atom and averaged over about 0.1 eV, is highest (0.36) at −1.05 eV. It stays above half of that from −1.28 to −0.63 eV. Within 1.5 eV of the Fermi level it is lowest (0.048) at the upper end of that range."]}, "run_times": {"this_property": ["Our DFT code, r²SCAN single point with density of states, 2 runs (16 atoms, 243 k-points, 1,280-point k-mesh for the density of states): 21 to 23 s each on 16 vCPUs (AMD EPYC).", "Of these, the runs added for the analysis of the shells (methods run: r²SCAN) used 6.1 vCPU-minutes.", "Of these, the runs added for the analysis of the Fermi level (methods run: r²SCAN) used 5.6 vCPU-minutes.", "A calculation may also rest on runs that weren't added for it."]}}